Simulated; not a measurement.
{"formula": "HgRh2Se4", "space_group": "Fd-3m", "property": "point defect", "of": {"defect": "Se on Hg's site"}, "method": {"name": "r²SCAN supercell at one k-point, searched from several starting structures in PBEsol, corrected for its size, and set against HSE06's band edges", "program": "VASP 6.6.1, with our DFT code for the band edges and the permittivity, and pydefect 0.10.1 for the correction"}, "notes": ["Charges from +4 to 0 were calculated, in a supercell of 56 atoms whose images lie 10.7 Å apart. There, at one mean-value k-point, away from Γ, VASP relaxed 18 defect structures with PBEsol, and then, with r²SCAN, the best at each charge that the defect held. A relaxation stops, often at its first step in the second functional, once it is predicted to gain under 4 meV more in the first or 8 meV in the second, and that gain is counted. One that runs out of steps may have up to 50 meV left. The size correction (after Kumagai and Oba) uses a static permittivity of 19.0, from our DFT code's perturbation theory with r²SCAN. That functional gives this crystal a direct gap of only 0.50 eV, so the permittivity is a rough one, from a coarse k-mesh that avoids the points of high symmetry."], "caution": "Some of these results are doubtful; see the notes after them.", "values": {"host_band_gap_eV": 0.95, "stable_charges": [2, 0], "further_charges_may_be_stable": true, "transition_levels": [{"charges": "+2/0", "above_valence_band_eV": 0.11, "below_conduction_band_eV": 0.84}], "formation_energy_with_fermi_level_at_valence_band_top_eV": {"+2": 1.16, "0": 1.38}, "formation_energy_with_fermi_level_in_mid_gap_eV": 1.38, "growth_for_these_energies": {"favours_the_defect": "most", "chemical_potentials_from_elements_at_0_K_eV": {"Se": -0.52, "Hg": 0.0}, "in_equilibrium_with": ["elemental Hg", "solid HgSe from the Materials Project"]}, "opposite_growth": {"chemical_potentials_from_elements_at_0_K_eV": {"Se": -0.63, "Hg": 0.0}, "in_equilibrium_with": ["elemental Hg", "solid HgRh₄Se₈ (structure by analogy)", "solid RhHg₄ from OQMD"], "adds_to_formation_energy_eV": 0.11}}, "structure": {"origin_choice": 2, "cell": {"a": 10.717}, "sites": [["Hg", "8a", 0.125, 0.125, 0.125], ["Rh", "16d", 0.5, 0.5, 0.5], ["Se", "32e", 0.268, 0.268, 0.268]], "relaxed_in": "r²SCAN", "starting_structure": "a calculated one, made by putting other elements into a structure from the Materials Project or the Crystallography Open Database and relaxing it with the learned potential PET-OMat"}, "ground_state": {"method": "r²SCAN", "program": "our DFT code", "energy_above_hull_meV_per_atom": 2, "magnetic_order": "none"}, "notes_on_the_results": {"notes": ["Aligned by the mean electrostatic potential, HSE06's valence-band top lies 0.28 eV below r²SCAN's, and its conduction-band bottom 0.26 eV above r²SCAN's, whose gap is 0.40 eV with the supercell's settings. These values leave out spin–orbit coupling, which narrows the ground state's gap by 0.09 eV. Unless it is said below, a deep level stays put while those edges move, so its depth changes by that edge's shift.", "The level (+2/0) is where those two charges cross, but the charge +1 may be stable between them, since not every starting structure settled in the search for a distortion that traps its electron. The charge of 0 may not be stable at all, since the state at a charge of +1 may lie lower.", "At a charge of +2, it has 4 Se at 2.71 Å, where Hg had 4 Se at 2.65 Å. At a charge of 0, it has 3 Se at 2.55 Å, where Hg had 4 Se at 2.65 Å (of which 1 Se is now 3.42 Å away), and lies 0.8 Å off the site.", "These energies put the crystal 2 meV per atom above its competing phases of other formulas, which is within the functional's error, so it is taken as level with them, which narrows the chemical potentials' range or fixes them.", "No run was made at a negative charge, since the search stops where PBEsol shows no level of the defect's own for more electrons, so such a state isn't ruled out. Not every starting structure settled in the search for a distortion that traps an electron at a charge of +2, so a lower state at a charge of +1 may have been missed.", "These further numbers aren't settled. With a calculated band mass of 0.3 free-electron masses, a hydrogen-like model would bind the electron at a charge of +1 by roughly 0.045 eV.", "The level (+2/0) lies inside r²SCAN's own valence band, and would leave the gap if it moved with that edge to HSE06's. The level (+2/0) lies so near the valence-band top that the charge +2 may not be stable. Only the nearest neighbours are listed, so longer bonds may be left out.", "The remaining notes are on the crystal's structure and ground state.", "In r²SCAN, a gap as narrow as this crystal's is often half the real one, or less."], "on_the_method": {"known_error": "This sort of defect wasn't checked systematically, but donors' levels deeper than 0.1 eV were 0.4 eV from measured ones on average, and anion vacancies' 0.6 eV; formation energies were 0.5 eV off for Schottky and Frenkel pairs, nearly all in halides, and a like calculation of neutral oxygen vacancies was 0.8 eV off."}}, "run_times": {"this_property": ["Our DFT code, r²SCAN single point (14 atoms, 3×3×3 k-mesh): 9 s on 4 vCPUs (Intel Xeon).", "Our DFT code, HSE06 single point with band energies (14 atoms, 4×4×4 k-mesh, bands at 2 k-points): 2.0 min on 16 vCPUs (Intel Xeon).", "Our DFT code, HSE06 single point (14 atoms, 4×4×4 k-mesh): 22 s on 16 vCPUs (AMD EPYC).", "Our DFT code, r²SCAN single point with band energies (14 atoms, 4×4×4 k-mesh, bands at 4 k-points): 17 s on 4 vCPUs (Intel Xeon).", "Our DFT code, r²SCAN DFPT permittivity and Born charges with their ground state (14 atoms, 3×3×3 k-mesh): 8.6 min on 4 vCPUs (Intel Xeon).", "Our DFT code, r²SCAN DFPT Γ-point phonons with their ground state (14 atoms, 3×3×3 k-mesh): 14 min on 16 vCPUs (Intel Xeon).", "pydefect, finite-size charge corrections, 14 runs: 2 to 4 s each on 4 vCPUs (Intel Xeon), summing to 37 s.", "Its runs, timed or not, include those on the perfect crystal, and any on an element, but not those behind its hull of competing phases."]}}